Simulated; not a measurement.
{"formula": "Ca5ZnIn4", "space_group": "P4/mmm", "property": "Bader charges", "method": {"name": "r²SCAN, with Bader's analysis of the density", "program": "our DFT code", "known_error": "In our tests on over 100 crystals, our DFT code's and VASP's mean charges of an element differed by 0.01 e in the median, and by about 0.3 e at most, in perchlorates, where our DFT code's match a calculation with all the electrons."}, "notes": ["A Bader charge is not an oxidation state: in a salt it's usually smaller, and in an alloy it also counts how the atoms share the space.", "Our own script averages the atoms' charges, and gives any maximum of the density on a bond between two like atoms of a non-metal or metalloid to those atoms.", "Electrons between the atoms, as in an electride, count as an atom's unless the density has a maximum there."], "structure": {"cell": {"a": 3.793, "c": 19.136}, "sites": [["Ca", "1a", 0, 0, 0], ["Ca", "2g", 0, 0, 0.2044], ["Ca", "2g", 0, 0, 0.4082], ["Zn", "1d", 0.5, 0.5, 0.5], ["In", "2h", 0.5, 0.5, 0.1018], ["In", "2h", 0.5, 0.5, 0.3061]], "relaxed_in": "r²SCAN", "starting_structure": "a calculated one from the Alexandria database"}, "values": {"mean_charges_e": {"Ca": 1.3, "Zn": -1.3, "In": -1.31}, "mean_basin_volumes_Å3": {"Ca": 15.6, "Zn": 34.6, "In": 40.7}}, "ground_state": {"method": "r²SCAN", "program": "our DFT code", "energy_above_hull_meV_per_atom": 18, "magnetic_order": "none"}, "run_times": {"this_property": ["Our DFT code, r²SCAN single point with Bader charges (10 atoms, 324 k-points): 22 s on 4 vCPUs (AMD EPYC)."]}}